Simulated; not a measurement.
{"series": "Exchange of hydroxide, oxide or water for Cl⁻, and a proton, to give Ta(V) with 2 × chloride, at a net charge of q", "what_changes": "the net charge q, by protons", "about": "These values are gathered from the members' own records, and the series may have further members that aren't given here. A pair of members is compared in the methods that have both. The methods disagree on it if two put it in opposite orders, each by more than any stated margin, and it's otherwise too close to tell if one is within that margin. Signs are counted likewise. A percentage is null where the mean size is within the margin. Agreement between methods doesn't show that they're right.", "quantities": [{"quantity": "log₁₀ K of exchange, with 12 outer waters", "methods_and_checks": ["Single points in def2-TZVPD and SMD water, with any CCSD(T) in a local approximation (DLPNO) and near its basis limit, on B3LYP-D4's structures and vibrations of the lowest forms that a learned potential proposed, at 25 °C. Any CCSD(T) has ωB97M-V's outer waters. All methods share their arrangements, which scatter by about 6 kJ/mol a solute, so small differences between members may be chance. We found too few measured constants of this sort to check it. As a rough guide, this is the check of our binding constants. Against 553 binding constants that were measured, or follow from measured constants, ωB97M-V's values with 12 outer waters were 2.5 powers of ten off on average (50% of their mean size), with a mean error of +1.8.", "The local approximation can err more for a metal's oxo ions than for other species. On seven such reactions it was within 0.04 eV of canonical CCSD(T) for four, and off by 1.0, 2.2 and 2.3 powers of ten for the rest, the last being for HMnO₄'s pKa with no outer waters, which it puts at −2.0 against the canonical −4.3 (about 50% off)."], "members": [{"member": "q = 0", "note": "[TaCl(OH)₄(H₂O)] + Cl⁻ + H⁺ ⇌ [TaCl₂(OH)₃(H₂O)] + H₂O.", "ωB97M-V": -4.3, "PBE0-D3(BJ)": -4.5, "r²SCAN-D4": -5.8, "CCSD(T)": -2.5}, {"member": "q = −1", "note": "[TaOCl(OH)₃(H₂O)]⁻ + Cl⁻ + H⁺ ⇌ [TaCl₂(OH)₄]⁻ + H₂O.", "ωB97M-V": -1.9, "PBE0-D3(BJ)": -2.5, "r²SCAN-D4": -3.4, "CCSD(T)": -3.8}], "agreement": {"margin": 0.5, "all methods": {"on_each_member's_sign": {"agree": 2, "disagree": 0}, "on_each_pair's_order": {"agree": 0, "disagree": 1}}, "PBE0-D3(BJ) against ωB97M-V": {"on_each_member's_sign": {"agree": 2, "disagree": 0}, "on_each_pair's_order": {"agree": 1, "disagree": 0}, "mean_difference": -0.4, "mean_absolute_difference_as_percent_of_the_mean_size": 12.9, "mean_absolute_difference_in_changes_between_members_as_percent_of_their_mean_size": 16.7}, "r²SCAN-D4 against ωB97M-V": {"on_each_member's_sign": {"agree": 2, "disagree": 0}, "on_each_pair's_order": {"agree": 1, "disagree": 0}, "mean_difference": -1.5, "mean_absolute_difference_as_percent_of_the_mean_size": 48.4, "mean_absolute_difference_in_changes_between_members_as_percent_of_their_mean_size": 0.0}, "CCSD(T) against ωB97M-V": {"on_each_member's_sign": {"agree": 2, "disagree": 0}, "on_each_pair's_order": {"agree": 0, "disagree": 1}, "mean_difference": -0.05, "mean_absolute_difference_as_percent_of_the_mean_size": 59.7, "mean_absolute_difference_in_changes_between_members_as_percent_of_their_mean_size": 154.2}}}, {"quantity": "log₁₀ K of exchange, with no outer waters", "methods_and_checks": ["Single points in def2-TZVPD and SMD water, with any CCSD(T) in a local approximation (DLPNO) and near its basis limit, on B3LYP-D4's structures and vibrations of the lowest forms that a learned potential proposed, at 25 °C. Each species' form was chosen by ωB97M-V, allowing for outer waters, and so needn't be its lowest without them, or in another method. We found too few measured constants of this sort to check it. As a rough guide, this is the check of our binding constants. Against 553 binding constants that were measured, or follow from measured constants, ωB97M-V's values with no outer waters were 9.3 powers of ten off on average (185% of their mean size), with a mean error of +9.3.", "The local approximation can err more for a metal's oxo ions than for other species. On seven such reactions it was within 0.04 eV of canonical CCSD(T) for four, and off by 1.0, 2.2 and 2.3 powers of ten for the rest, the last being for HMnO₄'s pKa with no outer waters, which it puts at −2.0 against the canonical −4.3 (about 50% off)."], "members": [{"member": "q = 0", "note": "[TaCl(OH)₄(H₂O)] + Cl⁻ + H⁺ ⇌ [TaCl₂(OH)₃(H₂O)] + H₂O.", "ωB97M-V": 2.3, "PBE0-D3(BJ)": 5.8, "r²SCAN-D4": 4.3, "LC-ωPBE-D3(BJ)": 5.8, "CCSD(T)": 5.8}, {"member": "q = −1", "note": "[TaOCl(OH)₃(H₂O)]⁻ + Cl⁻ + H⁺ ⇌ [TaCl₂(OH)₄]⁻ + H₂O.", "ωB97M-V": 6.4, "PBE0-D3(BJ)": 9.9, "r²SCAN-D4": 8.8, "LC-ωPBE-D3(BJ)": 10.3, "CCSD(T)": 6.2}], "agreement": {"margin": 0.5, "all methods": {"on_each_member's_sign": {"agree": 2, "disagree": 0}, "on_each_pair's_order": {"agree": 0, "disagree": 0, "too_close_to_tell": 1}}, "PBE0-D3(BJ) against ωB97M-V": {"on_each_member's_sign": {"agree": 2, "disagree": 0}, "on_each_pair's_order": {"agree": 1, "disagree": 0}, "mean_difference": 3.5, "mean_absolute_difference_as_percent_of_the_mean_size": 80.5, "mean_absolute_difference_in_changes_between_members_as_percent_of_their_mean_size": 0.0}, "r²SCAN-D4 against ωB97M-V": {"on_each_member's_sign": {"agree": 2, "disagree": 0}, "on_each_pair's_order": {"agree": 1, "disagree": 0}, "mean_difference": 2.2, "mean_absolute_difference_as_percent_of_the_mean_size": 50.6, "mean_absolute_difference_in_changes_between_members_as_percent_of_their_mean_size": 9.8}, "LC-ωPBE-D3(BJ) against ωB97M-V": {"on_each_member's_sign": {"agree": 2, "disagree": 0}, "on_each_pair's_order": {"agree": 1, "disagree": 0}, "mean_difference": 3.7, "mean_absolute_difference_as_percent_of_the_mean_size": 85.1, "mean_absolute_difference_in_changes_between_members_as_percent_of_their_mean_size": 9.8}, "CCSD(T) against ωB97M-V": {"on_each_member's_sign": {"agree": 2, "disagree": 0}, "on_each_pair's_order": {"agree": 0, "disagree": 0, "too_close_to_tell": 1}, "mean_difference": 1.65, "mean_absolute_difference_as_percent_of_the_mean_size": 42.5, "mean_absolute_difference_in_changes_between_members_as_percent_of_their_mean_size": 90.2}}}, {"quantity": "the product's shortest bond from the centre to that ligand, in Å", "methods_and_checks": ["B3LYP-D4 in C-PCM water, with no outer waters. Each species' form was chosen by ωB97M-V, allowing for outer waters, and so needn't be its lowest without them, or in another method."], "members": [{"member": "q = 0", "note": "In [TaCl₂(OH)₃(H₂O)].", "B3LYP-D4": 2.452}, {"member": "q = −1", "note": "In [TaCl₂(OH)₄]⁻.", "B3LYP-D4": 2.542}]}]}